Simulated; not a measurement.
{"formula": "Ti3NbSn2N2", "space_group": "P3m1", "property": "optical response and colour of a metal", "method": {"name": "r²SCAN", "program": "dft", "known_error": "In our tests on 21 metals, its reflectance near 633 nm missed the measured one by 4 percentage points in the median, but by 19 to 28 in copper, TiN and AuAl₂, and in an earlier test by 38 in VN."}, "notes": ["The spectrum is that of independent particles, without local fields or spin–orbit coupling. The free electrons' damping isn't calculated, but taken as 0.1 eV. The transitions between bands are smeared by 0.1 eV, and their lifetimes, which would smooth peaks and dips, are left out.", "A reflectance is a flat surface's at normal incidence, and the colour is that of its mirror reflection in daylight. They and ε are means over polarisations. The film is free-standing and has that mean ε, and the sunlight is AM1.5G. The sphere is far smaller than the wavelength, and a value for a range is a mean over photon energy.", "The lowest plasmon is taken as the first energy at which ε₁ rises through zero with an ε₂ under 2, or under 5 if that zero is sharp. The strongest peak of energy loss can lie far higher. Over 8 eV ε₁ often grazes zero, so the plasmon can be many eV wide, and another zero could have counted. Its energy hasn't been tested against measurement."], "values": {"unscreened_plasma_energy_of_free_electrons_eV": 5.02, "least_unscreened_plasma_energy_over_polarisations_eV": 3.29, "polarisation_of_plasmon_and_onset": "across c", "lowest_plasmon_eV": 15.98, "interband_onset_eV": null, "reflectance_percent": {"450 nm": 51, "550 nm": 50, "633 nm": 54, "650 nm": 55}, "permittivity_at_633_nm": {"ε1": -2.7, "ε2": 17}, "interband_ε2": {"0.5 eV": 48, "0.75 eV": 42, "1 eV": 31, "1.25 eV": 32, "1.5 eV": 24, "2 eV": 16, "3 eV": 12, "5 eV": 9.8}, "plasmonic_quality_−ε1/ε2_at_633_nm": 0.16, "colour_CIELAB": {"L*": 76, "a*": 2, "b*": 1, "C*": 2}, "sunlight_absorbed_by_an_opaque_piece_percent": 40, "daylight_through_a_10_nm_film_percent": 27, "width_of_hyperbolic_range_eV": 0.0, "absorption_of_a_small_sphere_in_water_um2_per_um3": {"400 to 700 nm": 17, "700 to 1350 nm": 5.3}, "mean_interband_ε2_from_800_to_2500_nm": 35}, "structure": {"cell": {"a": 3.177, "c": 13.493}, "sites": [["Ti", "1a", 0, 0, 0], ["Ti", "1a", 0, 0, 0.3415], ["Ti", "1b", "1/3", "2/3", 0.495], ["Nb", "1b", "1/3", "2/3", 0.8377], ["Sn", "1a", 0, 0, 0.6655], ["Sn", "1b", "1/3", "2/3", 0.171], ["N", "1c", "2/3", "1/3", 0.4181], ["N", "1c", "2/3", "1/3", 0.9284]], "relaxed_in": "r²SCAN", "starting_structure": "a calculated one from the Open Quantum Materials Database"}, "ground_state": {"method": "r²SCAN", "program": "dft", "energy_above_hull_meV_per_atom": 76, "magnetic_order": "none"}, "notes_on_the_results": {"notes": ["The free electrons' plasma energy is 5.02 eV (5.7 across c and 3.3 along c). The plasmon is given for light polarised across c, where the crystal conducts best. That polarisation's ε₁ first rises through zero at 2.22 eV, but with an ε₂ of 15 that is too damped to count as a plasmon. The lowest zero that is sharp, or has little loss, is the plasmon at 15.98 eV.", "For light polarised across c, the ε₂ of the transitions between bands is already over 1 at 0.3 eV, the lowest energy that is looked at, so no onset is given. A clear window, in which it stays under 1 just above the plasmon, is looked for only where the plasmon lies under 5 eV.", "At 633 nm, depending on the polarisation, it reflects 52% across c and 58% along c, a contrast of 5 points by the unrounded values.", "The absorption of a small sphere of it in water has no strong, clear peak between 0.5 and 5 eV, but rises to 52 μm² per μm³ by 5 eV. The sphere's plasmon needs ε₁ near −3.5 and a small ε₂.", "From 4.33 eV to 5.44 eV, ε₁ is negative for one polarisation and positive for another, and that is the widest of several such stretches. But to count as hyperbolic it has to be larger in size than ε₂ in both, and no such range is 0.05 eV wide. Within that stretch it comes nearest at 4.51 eV, where ε is −2.8 + 15i across c and 2.3 + 12i along c."]}, "run_times": {"this_property": ["r²SCAN single point with independent-particle optics (8 atoms, 784 k-points, 103 bands, k·p interpolation between the k-points): 1.8 min on 4 vCPUs (Intel Xeon)."]}}